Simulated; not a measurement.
{"formula": "YbSe", "space_group": "Fm-3m", "property": "the gap and the moments in HISS, a hybrid with two range separations", "method": {"name": "a middle-range hybrid, starting from the crystal as relaxed in r²SCAN+rVV10", "program": "our DFT code", "run_in": "HISS", "in_general": "HISS has exact exchange only at middle range (Lucero et al., 2012). Spin–orbit coupling and zero-point motion are left out. Allowing for those, in our tests it usually beat HSE06 in main-group semiconductors above 1.5 eV (tetrahedral ones mostly within 0.3), copper and silver halides, and wide-gap ionic crystals, though there it stays too narrow. Narrower gaps were too wide, and transition-metal oxides' by up to 3 eV. Our DFT code gives the levels and the moments, and our own scripts find the band edges among them.", "caveats": ["With divalent ytterbium a hybrid's gap can depend on the code. In HSE06, on the same structures of YbS, YbSe and YbTe, VASP's gap was narrower than that of our DFT code by 12 to 17%, which is about 0.1 eV. In those DFT code is probably nearer to HSE06's own result, since its all-electron and PAW gaps differed by 1% in YbSe, though no independent code has confirmed that. YbB₆ went the other way, with a small gap in VASP and none in our DFT code.", "The authors of HISS fitted its three parameters partly to the band gaps of a small set of solids, and this crystal may have been among them."]}, "notes": ["Our DFT code calculated the crystal as relaxed in r²SCAN+rVV10, with no atom moved, in HISS, which has exact exchange only at middle range, on PBE: at most 36%, where two electrons are 0.8 Å apart, and none where they meet or are far apart."], "values": {"band_gap_by_HISS_in_eV": 1.29, "excess_of_the_least_direct_gap_over_the_band_gap_by_HISS_in_eV": 0.37}, "structure": {"cell": {"a": 5.783}, "sites": [["Yb", "4a", 0, 0, 0], ["Se", "4b", 0.5, 0.5, 0.5]], "relaxed_in": "r²SCAN+rVV10", "starting_structure": "a measured one from the Crystallography Open Database"}, "notes_on_the_results": {"notes": ["Band gap (HISS): 1.29 eV, indirect, from Γ to X. The least direct gap is 1.66 eV, at X.", "Band gap (r²SCAN+rVV10): none, as the valence and conduction bands overlap, by at least 0.15 eV. The density of states at the Fermi level, averaged over about 0.1 eV, is 0.47 per eV per atom. But r²SCAN puts ytterbium's filled 4f states too high, which often closes a gap. The electrons here nearly fill whole bands, so the real crystal may well be a semiconductor."]}, "run_times": {"this_calculation": ["Our DFT code, HISS single point with band energies, 2 runs (2 atoms, 7×7×7 k-mesh): 18 s (bands at 5 k-points) and 22 s (bands at 3 k-points) on 16 vCPUs (AMD EPYC)."]}}